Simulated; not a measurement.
{"formula": "Ba2NpAmO6", "space_group": "C2/m", "property": "relaxed structure and formation energy", "method": {"name": "r²SCAN+U (U = 1 eV on Np)", "program": "dft", "known_error": "On 18 oxides and halides of Np and Pu in our tests, each left out of the fit of its elements' energies, it missed measured formation enthalpies by 0.04 eV per atom on average, but, partly against estimated enthalpies, it put some halides 0.05 to 0.27 too low."}, "notes": ["DFT took every step of the relaxation. No distortion of lower symmetry was looked for, except any that an order of spins or orbitals brings, so the crystal may be unstable against one.", "The values with spin–orbit coupling rest on a further run, with no atom moved and the spins started along c. All the others leave it out.", "The hull is built from a list of measured and predicted phases of these elements, in the same method. Most of those were relaxed by a learned potential and then loosely by DFT, which in a few left the potential's cell as it was.", "The energies of the metals with a U, and of O₂, F₂ and Cl₂, each have a shift that is fitted to measured formation enthalpies.", "The density takes Am's mass number as 243.", "A label such as O1 counts that element's sites, in the structure's order.", "Nearly all the compounds of Am from which the hull is built are copies of like elements' compounds, so a missing competing phase is likelier than usual.", "A partly filled 5f shell has several states in r²SCAN, and a calculation can end in one that is up to 0.1 eV per atom above the lowest, with another gap and another ranking of the magnetic orders. An order of the 5f electrons can distort a crystal far more here than it really does: in our tests it strained a cubic one by 3.5%. In our tests against measurement, r²SCAN bound trivalent americium too weakly, by about 0.8 eV for each Am atom, and tetravalent by 0.4. So it can make americium divalent where it really isn't.", "The moments on neptunium and americium are the spins alone, without the orbital moment, which opposes the spin and is usually as large or larger. The real moments on neptunium and americium, and their order, may be quite different, or they may vanish.", "The formation energy isn't corrected for spin–orbit coupling.", "r²SCAN+U can choose the wrong magnetic order, or give one to a crystal that really has none."], "caution": "Some of these results are doubtful; see the notes after them.", "structure": {"cell": {"a": 10.703, "b": 6.183, "c": 6.277, "beta": 125.22}, "sites": [["Ba", "4i", 0.2508, 0, 0.7575], ["Np", "2a", 0, 0, 0], ["Am", "2d", 0, 0.5, 0.5], ["O", "4i", 0.249, 0, 0.3306], ["O", "8j", 0.0458, 0.2387, 0.8091]], "relaxed_in": "r²SCAN+U (U = 1 eV on Np)", "before_relaxation": {"source": "a guess, made by putting other elements into another crystal's structure, with its cell estimated from like compounds, by learned potentials and a fit to DFT's volumes", "space_group": "Fm-3m", "cell": {"a": 8.812}, "sites": [["Ba", "8c", 0.25, 0.25, 0.25], ["Np", "4a", 0, 0, 0], ["Am", "4b", 0.5, 0.5, 0.5], ["O", "24e", 0.2407, 0, 0]]}}, "values": {"formation_energy_eV_per_atom": -3.299, "energy_above_hull_meV_per_atom": 8, "band_gap_eV": 0.42, "gap_is_direct": false, "least_direct_gap_eV": 0.57, "density_g_per_cm3": 8.33, "volume_Å3_per_atom": 16.97, "magnetic_order": "ferromagnetic", "kind_of_order_is_decided_in_this_method": false, "net_moment_μB_per_formula_unit": 8.0, "band_gap_with_spin_orbit_eV": 0.37, "dimensions_of_bonding": 3, "is_polar": false, "nearest_neighbours_Å": {"Np–O": 2.13, "Am–O": 2.25, "Ba–O": 2.67}, "neighbours": {"Ba": "11 O at 2.67 to 3.45 Å [1 more O at 3.61 Å]", "Np": "6 O (4 at 2.13 and 2 at 2.24 Å) [NpO₆ octahedron]", "Am": "6 O (2 at 2.25 and 4 at 2.35 Å) [AmO₆ octahedron, angles 87 to 93°]", "O1": "1 Np at 2.24 Å, 1 Am at 2.25 Å and 3 Ba (1 at 2.67 and 2 at 3.14 Å)", "O2": "1 Np at 2.13 Å, 1 Am at 2.35 Å and 4 Ba (2 at 2.81, 1 at 3.39 and 1 at 3.45 Å)"}, "shortest_distances_of_other_pairs_Å": {"Ba–Np": 3.77, "Ba–Am": 3.79}, "lowest_mixture_of_other_formulas": [{"formula": "BaAmO3", "space_group": "R-3c", "share_of_atoms": 0.5, "formation_energy_eV_per_atom": -3.169, "structure_is_by_analogy": true}, {"formula": "BaNpO3", "space_group": "Pnma", "share_of_atoms": 0.5, "formation_energy_eV_per_atom": -3.444, "structure_is_by_analogy": true}], "energy_above_that_mixture_meV_per_atom": 8}, "notes_on_the_results": {"notes": ["The crystal's relaxation began in space group Fm-3m with 10 atoms in the primitive cell, and didn't keep that symmetry.", "Through its 11 O, Ba shares faces with 4 Ba, 3 Np and 3 Am, edges with 2 Ba, 1 Np and 1 Am, and corners with 10 Ba. Through its 6 O, Np shares faces with 6 Ba, edges with 2 Ba, and corners with 6 Am. Through its 6 O, Am shares faces with 6 Ba, edges with 2 Ba, and corners with 6 Np.", "The formation energy is relative to bcc Ba, Np's fitted energy, distorted double hcp Am (antiferromagnetic in r²SCAN, unlike the real metal) and O₂'s fitted energy.", "Another structure of this formula, one built by analogy with a form of Ba₂SmUO₆, in space group P-1, is level with the crystal, and has nearly the same volume.", "Neptunium and americium have no stable isotopes, so this crystal is radioactive.", "The magnetic order is undecided, since the lowest states are too close to rank with confidence.", "The gap depends on the order: in r²SCAN+U and on the same k-points, another state, with opposed spins and no net moment, has a gap that is 0.15 eV wider.", "Occupations of the f shells' natural orbitals, out of 1 for each spin, with U = 1 eV on Np: Np, majority 0.99 × 2, 0.40, 0.31, 0.15, 0.12, 0.10 and minority 0.17 × 2, 0.14, 0.07 × 2, 0.05, 0.00. These 5f orbitals are found without spin–orbit coupling, which would mix them, so the real states are combinations of them.", "The electrons with a U may settle in several states, and this is the lowest that a search found in this cell. The orbitals with a U have less symmetry than the starting structure, and the atoms were free to follow. An order of f orbitals can distort a crystal far more here than it really does.", "The band gap is indirect, from the zone-boundary point k = (1, 0, −0.5) to Γ. Both edges of the gap belong to the majority spin. The least direct gap within one spin lies at a point near k = (0.81, 0.37, −0.48). r²SCAN puts the filled 5f levels of americium too high and the empty ones too low, so the real gap may be much wider than r²SCAN's, as it was by 1.5 to 2 eV in our tests of three dioxides. Here k is in the reciprocal axes of the conventional cell.", "Spin–orbit coupling changes the gap by at most a third, and on average narrows the direct gaps by under a third of the least one, so the bands are taken not to be inverted by it."]}, "run_times": {"relaxation_and_ground_state": ["r²SCAN+U single point, 30 runs (spin-polarised): from 20 s (10 atoms, 5×5×5 k-mesh, light settings) to 2.4 min (10 atoms, 60 k-points) on 4 vCPUs, summing to 37 min.", "r²SCAN+U single point, 21 runs (spin-polarised): from 25 s (20 atoms, 64 k-points, light settings) to 16 min (40 atoms, 80 k-points) on 16 vCPUs, summing to 44 min.", "r²SCAN+U search for the lowest filling of the orbitals, 4 runs (spin-polarised, light settings): from 69 s (20 atoms, 8 k-points) to 4.9 min (10 atoms, 16 k-points) on 4 vCPUs (Intel Xeon), summing to 9.4 min.", "r²SCAN+U relaxation, 9 runs (spin-polarised): from 21 s (10 atoms, 6×6×6 k-mesh, 4 steps) to 77 min (40 atoms, 32 k-points, 19 steps) on 16 vCPUs, summing to 2.3 h.", "r²SCAN+U single point with band energies, 3 runs (10 atoms, 6×6×6 k-mesh, spin-polarised): from 19 s (bands at 31 k-points) to 87 s (bands at 239 k-points) on 16 vCPUs, summing to 2.5 min.", "r²SCAN+U single point with band energies (10 atoms, 4×4×4 k-mesh, bands at 18 k-points, spin-polarised): 77 s on 4 vCPUs (Intel Xeon).", "r²SCAN+U+SOC single point with band energies, 2 runs (10 atoms, 4×4×4 k-mesh): 1.8 min (bands at 18 k-points) and 4.0 min (with a search for the band edges over many further k-points) on 16 vCPUs (Intel Xeon).", "Together these used 54 vCPU-hours."]}}